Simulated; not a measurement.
{"formula": "Mg5Te4S", "space_group": "P3m1", "property": "lattice thermal conductivity", "of": {"temperature_K": 600}, "method": {"name": "the phonons' Boltzmann equation with three-phonon, four-phonon and isotope scattering, and wave-like tunnelling between branches, on forces from r²SCAN+rVV10", "program": "The DFT code, phono3py 4.13 and FourPhonon 1.3, with our own scripts for the force constants", "known_error": "In our tests near 300 K, some in PBEsol, crystals that were too anharmonic for this method or had imaginary modes came out at 0.3 to 4 times the measured value."}, "notes": ["Te and S are ordered here on sites with like surroundings, over which a real sample may mix them at random. The conductivity is the ordered model's. Scattering by disorder is left out, so the disordered alloy's may be several times lower, above all where it mixes unlike masses.", "An element's sites are numbered in the order in which the structure lists them.", "Wavevectors q are in the reciprocal axes of the conventional cell.", "The values leave out spin–orbit coupling.", "The remaining notes are on the crystal's structure and ground state.", "The gap in r²SCAN+rVV10 is typically 20 to 30% too narrow, by our tests.", "With spin–orbit coupling a gap in r²SCAN+rVV10 is usually too narrow, so it needn't be nearer the real one than the gap without."], "caution": "Some of these results are doubtful; see the notes after them.", "values": {"conductivity_W_per_m_K": null}, "structure": {"cell": {"a": 4.452, "c": 36.175}, "sites": [["Mg", "1a", 0, 0, 0], ["Mg", "1a", 0, 0, 0.1863], ["Mg", "1a", 0, 0, 0.3727], ["Mg", "1a", 0, 0, 0.5818], ["Mg", "1a", 0, 0, 0.791], ["Mg", "1b", "1/3", "2/3", 0.0814], ["Mg", "1b", "1/3", "2/3", 0.2677], ["Mg", "1b", "1/3", "2/3", 0.4772], ["Mg", "1b", "1/3", "2/3", 0.6864], ["Mg", "1b", "1/3", "2/3", 0.8956], ["Te", "1a", 0, 0, 0.1091], ["Te", "1a", 0, 0, 0.2955], ["Te", "1a", 0, 0, 0.5046], ["Te", "1a", 0, 0, 0.7137], ["Te", "1a", 0, 0, 0.9228], ["Te", "1b", "1/3", "2/3", 0.4], ["Te", "1b", "1/3", "2/3", 0.6092], ["Te", "1b", "1/3", "2/3", 0.8183], ["S", "1b", "1/3", "2/3", 0.0144], ["S", "1b", "1/3", "2/3", 0.2007]], "relaxed_in": "r²SCAN+rVV10", "starting_structure": "a calculated one from the Alexandria database"}, "ground_state": {"method": "r²SCAN+rVV10", "program": "dft", "energy_above_hull_meV_per_atom": 50, "magnetic_order": "none"}, "notes_on_the_results": {"notes": ["The conductivity isn't settled, since in displacements as large as thermal motion's at 600 K the cubic forces are 32.7% of the harmonic ones, and we trust force constants of the lattice at rest only up to 30%. Its phonons' widths are on average 3.6% of their frequencies. The fitted force constants give no imaginary phonon.", "The solution itself came to 2.53 W/(m K), as a mean over directions. That and the figures below may be far off, and count as no values. In our tests, crystals that were too anharmonic mostly came out at 0.4 to 0.9 times their measured conductivities, but CuI at 4 times. The force constants were fitted to the forces in 70 randomly displaced supercells, with Born charges found by perturbation theory with r²SCAN.", "By direction, the solution came to 2.94 W/(m K) in the plane of a and b, and 1.73 along c.", "The heat capacity is 1.31 MJ/(m³ K). In displacements as large as classical thermal motion's, the cubic forces are 33% of the harmonic ones. The strongest bonds set that figure, which says little of a loosely held atom. Over all the modes, most of which carry little heat, the phonons' widths are on average 3.6% of their frequencies, and would be 1.7% without four-phonon scattering. Four-phonon collisions make 27% of the scattering of those that carry the heat.", "Half of the heat is carried by phonons below 39 cm⁻¹, and nine tenths below 86, in a spectrum that reaches 389 and whose widest gap runs from 308 to 341. Half is carried by free paths of over 24 nm, in modes that hold 1.8% of the heat capacity. Half is carried by phonons that are faster than 1.7 km/s, and half by those that live longer than 13 ps. These medians follow whichever modes still carry the heat, so more scattering can raise them.", "By frequency, in steps of 20 cm⁻¹ from zero, the shares of the heat are 19, 35, 22, 13, 5 and 3%, with 5% above 120. By branch, counted from the lowest at each wavevector, the first 6 carry 7, 10, 5, 7, 8 and 4%, and the other 54 together 59%.", "These are the 8 modes with the largest shares of the heat on this mesh of 363 wavevectors, each with its number of equivalent wavevectors, its frequency, speed and lifetime, and their joint share: branch 5 at q = (0, 0, 1/3), ×2, 13 cm⁻¹, 4.3 km/s, 210 ps, 4.2%; branch 8 at q = (1/11, 0, 0), ×6, 32 cm⁻¹, 3.8 km/s, 26 ps, 4.1%; branch 2 at q = (1/11, 0, 0), ×6, 15 cm⁻¹, 1.8 km/s, 84 ps, 3.0%; branch 8 at q = (1/11, 0, 1/3), ×6, 34 cm⁻¹, 3.2 km/s, 28 ps, 2.7%; branch 10 at q = (0, 0, 1/3), ×2, 27 cm⁻¹, 4.2 km/s, 85 ps, 2.6%; branch 1 at q = (1/11, 0, 0), ×6, 14 cm⁻¹, 1.7 km/s, 52 ps, 1.6%; branch 4 at q = (0, 1/11, 1/3), ×6, 20 cm⁻¹, 2.0 km/s, 65 ps, 1.4%; branch 2 at q = (1/11, 0, 1/3), ×6, 15 cm⁻¹, 1.6 km/s, 57 ps, 1.4%. The modes nearest Γ also stand for the longer waves that the mesh misses, so their shares, and those of the lowest frequencies, depend on the mesh. The four-phonon rates are sampled at random, so the lifetime and share of a mode that is scattered mostly that way can be far off.", "It would be 42% higher without four-phonon scattering, 1% higher with one isotope of each element, and 1% lower by relaxation times, which treat every collision as resisting the flow. Tunnelling between modes gives 7% of it, or 0.17 W/(m K), which is left out of the shares of the heat above. Our own correction for the longest sound waves, which phono3py's mesh samples poorly, gives 5% of the conductivity. In grains of 100 nm, whose walls scatter every phonon, it is 1.82 W/(m K), or 72% as much. That includes 0.17 W/(m K) of tunnelling, which was calculated again with the walls' scattering added to the modes' widths. Of the heat in those grains, tunnelling aside, half is carried below 49 cm⁻¹ and nine tenths below 102, and the lowest three branches carry 18%. With tunnelling, the conductivity within such a grain is 2.26 W/(m K) along a, 2.26 along b and 0.95 along c. Tunnelling isn't calculated again for the mean values without four-phonon scattering and with one isotope of each element, but is held at 0.17 W/(m K).", "By the fitted force constants, the lowest optical mode at Γ is 16 cm⁻¹, moving the atoms mostly perpendicular to c, with 75% of its kinetic energy on Te (19% on Te7 and 19% on Te1) and 19% on Mg; and the lowest mode of the waves that double the cell, at A, is 8 cm⁻¹, moving the atoms mostly perpendicular to c, with 71% of its kinetic energy on Te (19% on Te1 and 16% on Te5) and 20% on Mg. Under 40 cm⁻¹ the fit can be off by tens of cm⁻¹, and can hide a weak instability. A mode can be low because its atoms are heavy, so these shares needn't show which atom is held most loosely.", "In its harmonic spectrum, by frozen waves, a mode at Γ or on the zone's boundary is too soft, beside the calculation's noise, to be sure of its frequency or that it's real."]}, "run_times": {"this_property": ["Drawing of randomly displaced supercells: 2 s on 4 vCPUs (AMD EPYC).", "r²SCAN+rVV10 single point, 74 runs: from 15 s (80 atoms, 4 k-points) to 66 s (100 atoms, 12 k-points) on 16 vCPUs (AMD EPYC), summing to 40 min.", "r²SCAN DFPT permittivity and Born charges with their ground state (20 atoms, 36 k-points, further k-points of its own for the field's response): 85 s on 16 vCPUs (AMD EPYC).", "phono3py and FourPhonon, phonon Boltzmann transport with three-phonon scattering and randomly sampled four-phonon processes, after a fit of force constants to given forces (20 atoms, 363 three-phonon q-points): 5.1 min on 16 vCPUs (Intel Xeon).", "Together these used 12 vCPU-hours."]}}